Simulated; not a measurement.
{"step": "CHCCHCO* → CCCHCO* + H*", "face": "CoSi₂(111)", "about": "Part of a network of reactions for the thermal atomic layer deposition of CoSi2 on itself. The slab was cut from the crystal at rev-vdW-DF2's lattice (a = 5.349 Å), and is 10.7 Å thick, with its lowest 50% of atoms held and Si outermost. In rev-vdW-DF2 it had the lowest surface energy of 18 endings of 9 low-index faces that aren't polar, each in its smallest cell, at chemical potentials midway between those of the film's equilibria with its two neighbouring solids. In rev-vdW-DF2's tests of this slab with Cl, CO and an adatom, a finer k-mesh than the energies' moved an energy of adsorption by up to 0.02 eV (1.6%), a wider cell (where the site was the same) by 0.01 eV (1.2%), and more held layers by 0.09 eV (7.5%), where the percentages are of those energies' mean size.", "method": "Plane-wave PAW DFT in our DFT code. rev-vdW-DF2 made the structures and vibrations, from starts that learned potentials proposed, and r²SCAN+rVV10, optB88-vdW and RPBE are single points on those structures. optB88-vdW is close kin to rev-vdW-DF2, so their agreement shows little, and RPBE has no dispersion, so it binds large fragments too weakly. A star marks what is adsorbed. Each fragment is alone in its cell on a clean face, where a film that grows is crowded and rough. Energies are electronic, with no zero-point energy unless they say so. The slab is Co36Si72, with its lowest 54 atoms held, in a cell of 1.12 nm² by 27.5 Å, with a dipole correction. Its k-mesh is 2×2 shifted for structures and 3×3 shifted for energies, which are extrapolated from a Gaussian smearing of 0.2 eV. Each energy had a search for lower electronic states. rev-vdW-DF2's also tested for a magnet, and the other methods have spin only where it found one. Wavenumbers are with the slab held still, so by the reduced mass the stretch of a bond to one of its atoms is too low, by up to about half where that atom is much the lighter. Reactants and products are each at their lowest found, and apart, from runs that aren't among those timed here. Free molecules and solids were relaxed in rev-vdW-DF2 too, in cells and meshes of their own, and each method has one cutoff for them and the slab. Atoms count as bonded within 1.22 times the sum of their covalent radii plus 0.1 Å, and hollows of different stacking aren't told apart.", "search": "The learned potential PET-MAD began 18 scans and 40 guesses with the bonds half made, and refined the lowest, which it also tried at 24 other places. Another learned potential climbed from 32 copies of the lowest tops. DFT tried 4 of the lowest paths, and a lower one may exist. Moves between sites and conformers are taken to be faster than the step. One calculator jumped between all these structures, which is the likely cause of any warning on its trajectory's energy.", "known_errors": ["Against 15 barriers of small molecules on Ru, Rh, Ir and NiAl, derived from measurements (three are those of functionals that match molecular beams, one of them RPBE), the mean absolute error was 0.41 eV (46% of the mean size) in rev-vdW-DF2, 0.50 (55%) in r²SCAN+rVV10, 0.35 (39%) in optB88-vdW and 0.16 (18%) in RPBE. On average rev-vdW-DF2 put the 7 from the gas 0.56 eV (77%) too low, the 5 splittings on the surface 0.29 eV (31%) too low and the 3 recombinations 0.28 eV (22%) too high. In rev-vdW-DF2, 29 differences between them of over 0.2 eV (0.87 on average) were 58% off, and 86% had the right sign. So rev-vdW-DF2 missed our pass mark (0.2 eV and 25%, with differences under 50% off and 85% right in sign). RPBE met it. Trends between faces are barely tested. No measured case had a halogen, a precursor or a large ligand, or was on Mo or a silicide.", "A random 162 steps were searched again on PET-MAD alone, about three times as hard and from another seed. In rev-vdW-DF2 its top was over 0.1 eV lower (about 14% of a typical barrier) in 24, and that much higher in 11. Only 10 of the lower ones were converged saddles that lead to the products, and those were at most 0.5 eV lower.", "As a test of the program alone, VASP made r²SCAN+rVV10 single points on the same structures for 1099 steps of smaller fragments without spin. Its barriers differed from our DFT code's by a mean 0.004 eV (0.6% of their mean size), and by at most 0.03."], "outcome": "The top is a saddle that was converged on DFT's forces, with a negative curvature along its mode. DFT relaxations from its two sides gave the structures before and after it. Those could stop at 0.05 eV/Å, so either may be a shelf and no true minimum.", "top_above_the_reactants_eV": {"rev-vdW-DF2": 1.46, "r²SCAN+rVV10": 1.49, "optB88-vdW": 1.49, "RPBE": 1.41, "range": "0.08 eV, 5% of their mean size (0.03 eV without RPBE)"}, "top_above_the_free_molecule_eV": {"rev-vdW-DF2": -1.7, "r²SCAN+rVV10": -2.08, "optB88-vdW": -1.54, "RPBE": -0.47, "range": "1.61 eV, 111% of their mean size (0.54 eV without RPBE)", "signs": "agree"}, "reaction_energy_eV": {"rev-vdW-DF2": 0.78, "r²SCAN+rVV10": 0.76, "optB88-vdW": 0.78, "RPBE": 0.71, "range": "0.07 eV, 9% of their mean size (0.02 eV without RPBE)", "signs": "agree"}, "rates": {"about": "By transition-state theory, at kT/h over the highest in free energy of the top and the two sides, with no tunnelling, diffusion or count of equivalent paths. Where two fragments meet, a constant is per site, and is to be multiplied by both coverages. The adsorbate's atoms vibrate harmonically on a rigid slab, with imaginary modes and those under 50 cm⁻¹ raised to that, which understates the entropy of what is loosely bound.", "°C": [200, 300, 400], "forward": {"rev-vdW-DF2_zero_point_change_to_the_top_eV": -0.17, "rev-vdW-DF2_prefactor_over_the_top_at_300_°C_per_s": "3.5e+13", "log10_rate_constant_per_s": {"rev-vdW-DF2": [-0.4, 2.2, 3.9], "r²SCAN+rVV10": [-0.7, 1.9, 3.7], "optB88-vdW": [-0.6, 1.9, 3.7], "RPBE": [0.2, 2.6, 4.3], "range": [0.9, 0.7, 0.6], "range_without_RPBE": [0.3, 0.3, 0.2]}}, "backward": {"rev-vdW-DF2_zero_point_change_to_the_top_eV": -0.04, "rev-vdW-DF2_prefactor_over_the_top_at_300_°C_per_s": "7.2e+12", "log10_rate_constant_per_s": {"rev-vdW-DF2": [6.0, 7.2, 8.1], "r²SCAN+rVV10": [5.4, 6.7, 7.7], "optB88-vdW": [5.7, 7.0, 7.9], "RPBE": [5.8, 7.0, 7.9], "range": [0.6, 0.5, 0.4], "range_without_RPBE": [0.6, 0.5, 0.4]}}, "from_the_gas": {"about": "Of an ideal gas that is trapped at every collision, and then either leaves or takes this step, on 15 sites a nm².", "collisions_per_site_and_s_at_10_Pa": [9900.0, 9000.0, 8300.0], "log10_chance_per_collision": {"rev-vdW-DF2": [0.0, 0.0, 0.0], "r²SCAN+rVV10": [0.0, 0.0, 0.0], "optB88-vdW": [0.0, 0.0, 0.0], "RPBE": [-1.0, -1.9, -2.5], "range": [1.0, 1.9, 2.5], "range_without_RPBE": [0.0, 0.0, 0.0]}}}, "in_rev-vdW-DF2": {"apart": {"CHCCHCO*": "C to 1 Co and 1 Si (×3); O to 1 Si", "CCCHCO*": "C to 1 Co and 1 Si; C to 1 Co; O to 1 Si", "H*": "H to 1 Co and 1 Si"}, "along_the_path": {"before": {"eV_against_the_top_on_the_structures_mesh": -1.06, "parting_C1–H2_Å": 1.09, "bonded": "C to 1 Co and 1 Si (×3); O to 1 Si"}, "top": {"eV_against_the_top_on_the_structures_mesh": 0.0, "parting_C1–H2_Å": 1.52, "bonded": "C to 1 Co and 1 Si; H to 1 Co; C to 1 Co; O to 1 Si"}, "after": {"eV_against_the_top_on_the_structures_mesh": -0.27, "parting_C1–H2_Å": 2.27, "bonded": "C to 1 Co and 1 Si; H to 1 Co and 1 Si; C to 1 Co; O to 1 Si"}}, "at_the_top": {"bonds_to_the_slab_Å": {"C1–Si(s)": [1.88], "C1–Co(s)": [2.06], "H2–Co(s)": [1.6], "C6–Co(s)": [1.91], "O7–Si(s)": [1.8]}, "own_bonds_Å": {"C1–C3": 1.28, "C3–C4": 1.36, "C4–H5": 1.1, "C4–C6": 1.45, "C6–O7": 1.33}, "bader_charge_e": -1.74, "bader_charges_e": {"C1": -0.67, "H2": -0.04, "C3": -0.28, "C4": 0.04, "H5": 0.09, "C6": 0.39, "O7": -1.26}, "work_function_eV": {"clean": 5.15, "with_it": 4.82}, "d_band_centre_of_the_bonded_atoms_when_clean_eV": -1.26, "largest_move_of_a_slab_atom_Å": 0.22, "wavenumbers_cm-1": "947i 108 199 208 282 307 380 402 468 518 555 605 672 774 1059 1109 1154 1314 1564 1830 3040", "structure_Å": "C1 0.00 0.00 1.27; H2 0.46 1.44 1.04; C3 0.81 -0.74 1.95; C4 1.80 -1.58 2.33; H5 2.14 -1.67 3.37; C6 2.53 -2.29 1.30; O7 3.60 -2.98 1.70; Co(s) 0.59 0.92 -0.47; Si(s) -1.46 -0.31 0.13; Co(s) 2.36 -2.32 -0.60; Si(s) 4.32 -3.48 0.12"}}, "notes": ["No barrier was sought between the gas and its adsorbed state."], "run_times": ["a search for a fragment's poses with the learned potential PET-MAD (115 atoms): 1,228 s on 16 vCPUs (AMD EPYC).", "a search for a step's saddles with the learned potential PET-MAD (115 atoms): 1,923 s on 16 vCPUs (AMD EPYC).", "rev-vdW-DF2 search for a saddle and its ends in our DFT code, with the learned potential PET-MAD choosing the steps, 2 runs (115 atoms): 615 to 1,100 s each on 16 vCPUs (AMD EPYC).", "rev-vdW-DF2 relaxation of a slab in our DFT code (108 atoms): 32 s on 16 vCPUs (AMD EPYC).", "rev-vdW-DF2 single point on a slab in our DFT code, with a search for lower electronic states, 3 runs (108 to 115 atoms): 19 to 585 s each on 16 vCPUs (AMD EPYC).", "r²SCAN+rVV10 single point on a slab in our DFT code, with a search for lower electronic states, 2 runs (108 to 115 atoms): 115 to 290 s each on 16 vCPUs (AMD EPYC).", "optB88-vdW single point on a slab in our DFT code, with a search for lower electronic states, 2 runs (108 to 115 atoms): 45 to 64 s each on 16 vCPUs (AMD EPYC).", "RPBE single point on a slab in our DFT code, with a search for lower electronic states, 2 runs (108 to 115 atoms): 34 to 66 s each on 16 vCPUs (AMD EPYC).", "searches for saddles and their ends with a learned potential, and not DFT (115 atoms): 22 s on one shared H100.", "rev-vdW-DF2 force constants of an adsorbate by finite differences in our DFT code, 2 runs (115 atoms): 398 to 567 s each on 16 vCPUs (AMD EPYC)."]}